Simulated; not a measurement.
{"formula": "Ga2TeSeS", "space_group": "Cc", "property": "effective masses", "method": {"name": "r²SCAN+rVV10 without spin–orbit coupling or phonons, as the bare bands' conductivity masses, averaged over each edge's carriers at 300 K", "program": "The DFT code and BoltzTraP2 26.3.1", "known_error": "In our tests against HSE06 with spin–orbit coupling, r²SCAN's mean masses were 8% off for the electrons of 12 semiconductors and 13% off for the holes of nine, which were mostly too light."}, "notes": ["A carrier's mass is the harmonic mean over directions.", "The distance to the next band is the least at one k-point, among the states within 0.1 eV of the edge.", "Spin–orbit coupling on its heavy atoms can change the masses markedly.", "The remaining notes are on the crystal's structure and ground state.", "The gap in r²SCAN+rVV10 is typically 20 to 30% too narrow, by our tests.", "With spin–orbit coupling a gap in r²SCAN+rVV10 is usually too narrow, so it needn't be nearer the real one than the gap without."], "structure": {"cell": {"a": 11.988, "b": 6.655, "c": 7.566, "beta": 120.22}, "sites": [["Ga", "4a", 0, 0.0626, 0], ["Ga", "4a", 0.1487, 0.3997, 0.4877], ["Te", "4a", 0.3522, 0.3692, 0.1042], ["Se", "4a", 0.0201, 0.414, 0.112], ["S", "4a", 0.1892, 0.0902, 0.6132]], "relaxed_in": "r²SCAN+rVV10", "starting_structure": "a calculated one from the Open Quantum Materials Database"}, "values": {"electron_mass_mₑ": 0.25, "electron_masses_by_direction_mₑ": {"at 7° from the normal to the ab plane": 0.21, "along b": 0.25, "at 7° from a": 0.3}, "electron_density_of_states_mass_mₑ": 0.24, "effective_density_of_conduction_states_at_300_K_per_cm3": 2.9e+18, "conduction_bottom_at": "Γ", "distance_to_the_next_conduction_band_eV": 0.09, "hole_mass_mₑ": 1.2, "hole_masses_by_direction_mₑ": {"at 20° from the normal to the ab plane": 0.84, "at 2° from [10−1]": 1.4, "along b": 1.4}, "hole_density_of_states_mass_mₑ": 1.5, "effective_density_of_valence_states_at_300_K_per_cm3": 4.4e+19, "valence_top_at": "Γ", "distance_to_the_next_valence_band_eV": 0.02}, "ground_state": {"method": "r²SCAN+rVV10", "program": "dft", "energy_above_hull_meV_per_atom": 40, "magnetic_order": "none"}, "run_times": {"this_property": ["r²SCAN+rVV10 single point with band energies, 6 runs (10 atoms, 36 k-points): from 10 s (bands at 60 k-points) to 26 s (bands at 320 k-points) on 16 vCPUs (AMD EPYC), summing to 1.9 min.", "BoltzTraP2, band interpolation and Boltzmann transport (10 atoms, 5 bands, 703 irreducible k-points): 29 s on 4 vCPUs (AMD EPYC).", "Together these used 32 vCPU-minutes."]}}